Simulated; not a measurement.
{"fragment": "CH2C(O)O", "formula": "C2H2O2", "face": "Rh(100)", "about": "Part of a network of reactions for the thermal atomic layer deposition of Rh on itself. The slab was cut from the crystal at rev-vdW-DF2's lattice (a = 3.811 Å), and is 7.6 Å thick, with its lowest 60% of atoms held. In rev-vdW-DF2 its surface energy is 14% above that of the lowest face that was tried, (111). In rev-vdW-DF2's tests of this slab with Cl, CO and an adatom, a finer k-mesh than the energies' moved an energy of adsorption by up to 0.01 eV (0.6%), a wider cell (where the site was the same) by 0.007 eV (0.4%), and more held layers by 0.02 eV (1.1%), where the percentages are of those energies' mean size.", "method": "Plane-wave PAW DFT. rev-vdW-DF2 made the structures and vibrations, from starts that learned potentials proposed, and r²SCAN+rVV10, optB88-vdW and RPBE are single points on those structures. optB88-vdW is close kin to rev-vdW-DF2, so their agreement shows little, and RPBE has no dispersion, so it binds large fragments too weakly. A star marks what is adsorbed. Each fragment is alone in its cell on a clean face, where a film that grows is crowded and rough. Energies are electronic, with no zero-point energy unless they say so. The slab is Rh80, with its lowest 48 atoms held, in a cell of 1.16 nm² by 22.5 Å, with a dipole correction. Its k-mesh is 2×2 shifted for structures and 3×3 for energies, which are extrapolated from a Gaussian smearing of 0.2 eV. Each energy had a search for lower electronic states. rev-vdW-DF2's also tested for a magnet, and the other methods have spin only where it found one. Free molecules and solids were relaxed in rev-vdW-DF2 too, in cells and meshes of their own, and each method has one cutoff for them and the slab. Atoms count as bonded within 1.22 times the sum of their covalent radii plus 0.1 Å, and hollows of different stacking aren't told apart. Wavenumbers are with the slab held still, so by the reduced mass the stretch of a bond to one of its atoms is too low, by up to about half where that atom is much the lighter.", "search": "The learned potential PET-MAD relaxed 112 starts, which were made by docking it at random sites. It then tried 64 changes to the lowest. Another learned potential relaxed 144 more starts. DFT relaxed 2 of the proposed structures.", "known_errors": ["Against 9 binding energies of H, O and small molecules on Ru, Rh and Ir, derived from measurements, the mean absolute error was 0.33 eV (29% of the mean size) in rev-vdW-DF2, 0.49 (43%) in r²SCAN+rVV10, 0.33 (29%) in optB88-vdW and 0.29 (25%) in RPBE. In rev-vdW-DF2, all of them were too strong. RPBE's error is mostly that of NH₃ and two alkanes, which it binds too weakly or not at all. In rev-vdW-DF2, 7 differences between them of over 0.2 eV (0.61 on average) were 25% off, and 100% had the right sign. So rev-vdW-DF2 missed our pass mark (0.2 eV and 25%, with differences under 50% off and 85% right in sign). Trends between faces are barely tested. No measured case had a halogen, a precursor or a large ligand, or was on Mo or a compound.", "A random 75 early fragments were searched again, about three times as hard and from another seed. In rev-vdW-DF2 that found a state over 0.1 eV lower (3% of a mean formation energy) in 6 of them, by at most 0.8 eV. The larger ones among them had had about 50 to 65 starts on PET-MAD, where later ones have 112."], "first_starts_that_became_something_else_on_PET-MAD": {"CHC(O)O* + H*": 1}, "formation_energy_eV": {"reaction": "2 CH4(g) + 2 H2O(g) → CH2C(O)O* + 5 H2(g)", "rev-vdW-DF2": 1.82, "r²SCAN+rVV10": 1.85, "optB88-vdW": 1.71, "RPBE": 3.25, "range": "1.54 eV, 71% of their mean size (0.14 eV without RPBE)", "signs": "agree"}, "in_rev-vdW-DF2": {"bonded": "C to 1 Rh; O to 1 Rh; O to 2 Rh", "bonds_to_the_slab_Å": {"C1–Rh(s)": [2.13], "O5–Rh(s)": [2.07], "O6–Rh(s)": [2.14, 2.17]}, "own_bonds_Å": {"C1–H2": 1.09, "C1–H3": 1.09, "C1–C4": 1.45, "C4–O5": 1.29, "C4–O6": 1.34}, "bader_charge_e": -0.77, "bader_charges_e": {"C1": -0.1, "H2": 0.06, "H3": 0.06, "C4": 1.29, "O5": -1.06, "O6": -1.02}, "work_function_eV": {"clean": 5.37, "with_it": 5.31}, "d_band_centre_of_the_bonded_atoms_when_clean_eV": -1.69, "largest_move_of_a_slab_atom_Å": 0.11, "wavenumbers_cm-1": "120 141 191 289 331 391 462 603 645 699 868 919 983 1181 1333 1408 3013 3097", "structure_Å": "C1 0.00 0.00 2.18; H2 0.63 0.83 2.50; H3 -0.97 -0.08 2.68; C4 0.67 -1.26 1.96; O5 0.07 -2.39 2.08; O6 1.98 -1.26 1.63; Rh(s) -0.34 0.12 0.08; Rh(s) -0.37 -2.68 0.07; Rh(s) 2.41 0.13 0.06; Rh(s) 2.43 -2.68 0.06"}, "run_times": ["a search for a fragment's poses with the learned potential PET-MAD (86 atoms): 468 s on 16 vCPUs (AMD EPYC).", "relaxations with a learned potential, and not DFT (86 atoms): 26 s on one shared H100.", "rev-vdW-DF2 relaxation of a slab, 3 runs (80 to 86 atoms): 67 to 262 s each on 16 vCPUs (AMD EPYC, Intel Xeon).", "rev-vdW-DF2 single point on a slab, with a search for lower electronic states, 3 runs (80 to 86 atoms): 26 to 531 s each on 16 vCPUs (AMD EPYC).", "r²SCAN+rVV10 single point on a slab, with a search for lower electronic states, 2 runs (80 to 86 atoms): 309 to 378 s each on 16 vCPUs (Intel Xeon).", "optB88-vdW single point on a slab, with a search for lower electronic states, 2 runs (80 to 86 atoms): 83 to 98 s each on 16 vCPUs (AMD EPYC, Intel Xeon).", "RPBE single point on a slab, with a search for lower electronic states, 2 runs (80 to 86 atoms): 41 to 188 s each on 16 vCPUs (Intel Xeon).", "rev-vdW-DF2 force constants of an adsorbate by finite differences in the DFT code (86 atoms): 839 s on 16 vCPUs (AMD EPYC)."]}